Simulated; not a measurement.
{"formula": "Ba2TiGe2O8", "space_group": "P4bm", "property": "the electronic and static permittivities, Born charges and optical vibrations at Γ", "method": {"name": "the dielectric response, starting from the crystal as relaxed in PBE", "program": "our DFT code", "run_in": "PBE", "as_run": ["Our DFT code calculated the response to a field and the vibrations at Γ by perturbation theory in PBE, for the relaxed crystal."], "by_quantity": ["birefringence: PBE, of the electrons alone, at long wavelengths; in size", "refractive index: PBE, of the electrons alone, at long wavelengths"], "in_general": "Perturbation theory gives the electronic permittivity and, except in most magnets, the Born charges. Where it can't take the ground state's functional, another stands in. Harmonic vibrations give the ions' part. Against measurements, r²SCAN's electronic permittivity was typically 5% off (HSE06's 2%), at worst 31% high or 66% low, and the top frequency 3%. Across 120 crystals, r²SCAN's static permittivity was typically 4% off below 20, and 21% above. Our DFT code gives the electrons' response and force constants. A repeat uses VASP. Our own scripts take slopes where runs give only forces or Berry phases, impose symmetry and sum rules, find the modes, and apply Gonze and Lee's formulas."}, "notes": ["Our DFT code calculated the response to a field and the vibrations at Γ by perturbation theory in PBE, for the relaxed crystal."], "caution": "Some of these results are doubtful; see the notes after them.", "structure": {"cell": {"a": 8.835, "c": 5.467}, "sites": [["Ba", "4c", 0.1721, 0.6721, 0], ["Ti", "2a", 0, 0, 0.4353], ["Ge", "4c", 0.3675, 0.8675, 0.4739], ["O", "2a", 0, 0, 0.7443], ["O", "2b", 0.5, 0, 0.3356], ["O", "4c", 0.3714, 0.8714, 0.7905], ["O", "8d", 0.0815, 0.1981, 0.322]], "relaxed_in": "PBE", "starting_structure": "a measured one from the Crystallography Open Database"}, "values": {"electronic_permittivity": 3.46, "static_permittivity": null, "refractive_index": 1.86, "birefringence": 0.044, "lowest_optical_vibration_at_Γ_in_cm⁻¹": 24, "highest_vibration_at_Γ_without_the_longitudinal_shift_in_cm⁻¹": 877, "highest_vibration_at_Γ_with_the_longitudinal_shift_in_cm⁻¹": 911}, "notes_on_the_results": {"notes": ["Electronic permittivity ε∞, with the ions held: 3.51 in the plane of a and b and 3.35 along c, with a mean of 3.46. Well below the gap and above the vibrations, the mean gives a refractive index of 1.860, and the birefringence is 0.044, with the lower index for a field along c.", "Born charges in e, as means over directions, with their range over an element's sites: Ba +2.76, Ti +3.91, Ge +3.18, O −2.15 to −1.47.", "The static permittivity is too unsure to count as a result. It rests on a polar vibration so soft, at 28 cm⁻¹, that a small error in the forces would change it by more than a fifth. As calculated, the static permittivity would be 39.9 in the plane of a and b and 9.40 along c, with a mean of 29.8. The polar vibrations' mean frequency, weighted by what each adds and taken over inverse squares, is only roughly 32 cm⁻¹.", "Optical vibrations at Γ, without the longitudinal shift, run from 24 to 877 cm⁻¹, and number 75. The lowest one's kinetic energy is 100% Ba, and the highest one's 78% O and 21% Ti. With the field that a long polar wave brings, the highest frequency in any direction is 911 cm⁻¹."], "on_the_method": {"caveats": ["The static permittivity is too unsure to count as a result. It rests on a polar vibration so soft, at 28 cm⁻¹, that a small error in the forces would change it by more than a fifth."]}}, "run_times": {"this_calculation": ["Our DFT code, PBE DFPT Γ-point phonons, permittivity and Born charges with their ground state (26 atoms, 24 k-points, 96-point k-mesh for the field's response in a reduced basis): 16 min on 16 vCPUs (Intel Xeon)."]}}